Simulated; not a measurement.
{"formula": "CaZrIr2Al", "space_group": "I-4m2", "property": "relaxed structure and formation energy", "method": {"name": "r²SCAN", "program": "our DFT code", "known_error": "On alloys and other crystals with few anions or none in our tests, it missed measured formation enthalpies by 0.05 eV per atom and volumes by 1.5% on average. Its competing phases and elements may have used any of our builds. Put on one zero, their energies agreed within 0.13 meV per atom in nine of ten, but about one magnetic run in fifty ended in another state."}, "notes": ["A learned potential took the relaxation's first steps, and DFT finished it. No distortion of lower symmetry was looked for, except any that an order of spins or orbitals brings, so the crystal may be unstable against one.", "The values with spin–orbit coupling rest on a further run, with no atom moved. All the others leave it out. In our tests on six compounds, our DFT code and VASP differed by 0.01 eV per atom on average in the coupling's effect on the formation energy.", "The hull is built from a list of measured and predicted phases of these elements, in the same method. Most of those were relaxed by a learned potential and then loosely by DFT, which in a few left the potential's cell as it was.", "In our tests the cohesive energies of 22 transition metals missed by 0.4 eV per atom on average, and a compound carries its elements' errors in proportion.", "The states at the Fermi level are averaged over about 0.1 eV.", "Our list of phases has no other structure of this formula, so none was compared."], "values": {"formation_energy_eV_per_atom": -0.814, "energy_above_hull_meV_per_atom": 27, "cohesive_energy_eV_per_atom": 5.94, "band_gap_eV": 0.0, "states_at_fermi_level_per_eV_per_atom": 0.49, "unenhanced_sommerfeld_coefficient_mJ_per_K2_per_mol_of_atoms": 1.15, "density_g_per_cm3": 8.92, "volume_Å3_per_atom": 20.21, "magnetic_order": "none", "formation_energy_with_spin_orbit_eV_per_atom": -0.796, "band_gap_with_spin_orbit_eV": 0.0, "states_at_fermi_level_with_spin_orbit_per_eV_per_atom": 0.52, "dimensions_of_bonding": 3, "is_polar": false, "nearest_neighbours_Å": {"Ir–Ir": 2.55, "Ir–Al": 2.63, "Zr–Ir": 2.63, "Ca–Ir": 3.24}, "neighbours": {"Ca": "8 Ir at 3.24 Å, 4 Zr at 3.54 Å and 4 Al at 3.54 Å", "Zr": "4 Ir at 2.63 Å, 4 Al at 2.98 Å and 4 Ca at 3.54 Å [distorted cuboctahedron]", "Ir": "1 Ir at 2.55 Å, 2 Zr at 2.63 Å, 2 Al at 2.63 Å and 4 Ca at 3.24 Å", "Al": "4 Ir at 2.63 Å, 4 Zr at 2.98 Å and 4 Ca at 3.54 Å [distorted cuboctahedron]"}, "lowest_mixture_of_other_formulas": [{"formula": "Ca2Ir2Al", "space_group": "C2/c", "share_of_atoms": 0.5, "formation_energy_eV_per_atom": -0.678, "structure_is_by_analogy": true}, {"formula": "ZrIrAl", "space_group": "Pnma", "share_of_atoms": 0.3, "formation_energy_eV_per_atom": -1.024, "structure_is_from": "Alexandria"}, {"formula": "ZrIr", "space_group": "Cmcm", "share_of_atoms": 0.2, "formation_energy_eV_per_atom": -0.972, "structure_is_from": "the Materials Project"}], "energy_above_that_mixture_meV_per_atom": 27}, "structure": {"cell": {"a": 4.217, "c": 11.363}, "sites": [["Ca", "2a", 0, 0, 0], ["Zr", "2c", 0, 0.5, 0.25], ["Ir", "4e", 0, 0, 0.3877], ["Al", "2d", 0, 0.5, 0.75]], "relaxed_in": "r²SCAN", "before_relaxation": {"source": "a calculated one from the Alexandria database", "space_group": "I-4m2", "cell": {"a": 4.238, "c": 11.461}, "sites": [["Ca", "2a", 0, 0, 0], ["Zr", "2c", 0, 0.5, 0.25], ["Ir", "4e", 0, 0, 0.3879], ["Al", "2d", 0, 0.5, 0.75]]}}, "notes_on_the_results": {"notes": ["The formation energy is relative to fcc Ca, ω-Zr (lower in r²SCAN than its usual form), fcc Ir and fcc Al.", "No lower state came from starting with parallel or opposed spins."]}, "run_times": {"relaxation_and_ground_state": ["The learned potential PET-MAD, first guess at the structure, which DFT may not use (5 atoms): 11 s on 4 vCPUs (Intel Xeon).", "Our DFT code, r²SCAN single point, 8 runs: from 5 s (5 atoms, 288 k-points, light settings) to 24 s (10 atoms, 144 k-points, spin-polarised, light settings) on 4 vCPUs (AMD EPYC), summing to 98 s.", "Our DFT code, r²SCAN single point (10 atoms, 144 k-points, spin-polarised, light settings): 10 s on 16 vCPUs (AMD EPYC).", "Our DFT code, r²SCAN relaxation (5 atoms, 400 k-points, 4 steps): 12 s on 4 vCPUs (AMD EPYC).", "Our DFT code, r²SCAN single point with band energies (5 atoms, 512 k-points, bands at 187 k-points): 16 s on 4 vCPUs (AMD EPYC).", "Our DFT code, r²SCAN single point with density of states (5 atoms, 243 k-points, 1,944-point k-mesh for the density of states): 14 s on 4 vCPUs (AMD EPYC).", "Our DFT code, r²SCAN+SOC single point with density of states (5 atoms, 243 k-points, 1,944-point k-mesh for the density of states): 15 s on 16 vCPUs (AMD EPYC).", "Together these used 17 vCPU-minutes."]}}